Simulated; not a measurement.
{"formula": "YOF", "space_group": "R-3m", "property": "barrier to an ion's migration", "of": {"ion": "Y", "charge": 3, "mechanism": "vacancy", "path": "the easiest that leads in all three directions"}, "method": {"name": "r²SCAN in a supercell, on paths from nudged elastic bands in the learned potential PET-MAD", "program": "The DFT code, with UPET 0.3.1 and ASE 3.30 for the paths"}, "notes": ["The barrier is the least energy, above the lowest form of one isolated vacancy, at which the hops that were found join into one network in three directions. The energy to make the vacancy, its binding to other defects, and zero-point motion are left out.", "The supercell has 96 atoms and repeats every 10.8 Å, with the crystal's lattice held. The vacancy is made by removing Y³⁺, against a uniform background charge, so no polaron goes with it. A real vacancy may take a lower charge than that.", "The potential's own values and the size corrections come from structures that the learned potential PET-MAD relaxed and DFT didn't. The potential was trained on r²SCAN, and has no notion of charge.", "Each energy has its own size correction, for the strain between the defect and its periodic copies, which the potential finds in a cell of 192 atoms. By a sum over point charges, the charge's interaction with its copies makes the barrier too high by about 1.3 eV divided by the static permittivity, which wasn't calculated.", "Fixed settings of the search for hops, unless a run says otherwise: BFGS relaxes the defect's forms to 0.015 eV/Å or for 150 steps, whichever comes first. A band starts with 5 to 9 images between its ends, and has springs of 1 eV/Å² and the improved tangent. FIRE moves it to 0.3 eV/Å or for 25 steps, and then, with its top image climbing and looser limits for the others, to 0.04 eV/Å or for 80 steps. A band that passes a resting place is split there. A top image that hasn't settled is then moved on its own, by BFGS. A hop is given up if its ends relax to other places, if over 0.12 eV/Å is left on its top image, or if an atom jumps over 2.2 Å between images. In a larger cell BFGS relaxes each form and saddle to 0.01 eV/Å or for 110 steps, with a saddle kept from moving along its band. Any band still running 120 minutes into the search is stopped, and so is any relaxation at 180 minutes.", "Fixed settings of DFT's correction of a hop: it takes up to 10 quasi-Newton steps, which start from the potential's force constants and move no atom over 0.2 Å. They end once the next is predicted to change the energy by under 0.02 eV, or 0.06 after the last that is allowed, and that change is added. A saddle whose first forces reach 0.15 eV/Å (rms) is also tested by a step off it.", "The remaining notes are on the crystal's structure and ground state.", "The gap in r²SCAN is typically 20 to 30% too narrow, by our tests."], "caution": "Some of these results are doubtful; see the notes after them.", "values": {"barrier_in_all_three_directions_eV": 3.86, "hops_calculated_in_DFT": [{"between": "two Y sites", "length_Å": 3.58, "direction": "along ⟨2 −2 1⟩", "saddle_above_the_lowest_form_eV": 3.6}, {"between": "two Y sites", "length_Å": 4.11, "direction": "along ⟨2 −2 1⟩", "saddle_above_the_lowest_form_eV": 3.86}], "neighbours_of_the_moving_ion": {"at_the_limiting_saddle": "3 F at 2.06 to 2.36 Å and 2 O at 2.17 Å", "nearest_other_atom_there": "F at 2.80 Å", "nearest_F_there_had_they_not_moved": "1.52 to 2.39 Å", "nearest_F_when_it_is_on_its_lattice_site": "4 at 2.43 Å"}, "size_correction_in_the_barrier_eV": -0.15, "by_the_learned_potential_alone": {"barrier_in_all_three_directions_eV": 3.79, "energies_along_the_limiting_hop_without_size_correction_eV": [0.0, 0.17, 1.43, 3.46, 3.93, 3.89, 3.94, 3.43, 1.48, 0.21, 0.01], "limiting_hop_bows_by_Å": 1.0}}, "structure": {"cell": {"a": 3.797, "c": 18.904}, "sites": [["Y", "6c", 0, 0, 0.2415], ["O", "6c", 0, 0, 0.1213], ["F", "6c", 0, 0, 0.3695]], "relaxed_in": "r²SCAN", "starting_structure": "a measured one from the Crystallography Open Database"}, "ground_state": {"method": "r²SCAN", "program": "dft", "energy_above_hull_meV_per_atom": 0, "magnetic_order": "none"}, "notes_on_the_results": {"notes": ["In the potential, and before any correction for the cell's size, the limiting hop has a resting place on the way, 0.05 eV below the saddle.", "On the potential's vacancy and saddle, r²SCAN found forces of 0.37 eV/Å (rms). Relaxing them in r²SCAN moved atoms by up to 0.10 Å. That took 2 steps for the vacancy and 2 steps for the saddle.", "The easiest path, which crosses the crystal in the ab plane, takes 3.24 eV, by a calculation that rests partly on structures which only the potential relaxed.", "The potential's own barrier is rough, as any over 3 eV is, since a potential learns few cells that are so squeezed.", "In the supercell the potential has 3.39 eV for the saddle that limits its own easiest path, and on the same structures, with no atom moved, a second potential, PET-OMat, has 3.34 eV.", "The search follows a limited number of forms and hops, and can miss a lower path. Of 5 candidate hops, 3 were followed to a saddle."]}, "run_times": {"this_property": ["The learned potential PET-MAD, relaxations and nudged elastic bands for a vacancy's hops (95 atoms, at least 3 paths, minima and saddles relaxed again with 191 atoms): 8.9 min on 16 vCPUs (AMD EPYC).", "The learned potential PET-MAD, finite-difference Hessian to precondition DFT's steps, 3 runs (95 atoms): 85 s to 1.8 min each on 4 vCPUs (Intel Xeon), summing to 4.7 min.", "r²SCAN single point, 14 runs (95 atoms, 1 k-point, charged cell): 22 to 57 s each on 4 vCPUs, summing to 6.0 min.", "Together these used 3.1 vCPU-hours."]}}